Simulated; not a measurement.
{"formula": "Li8ScO6", "space_group": "R-3", "property": "magnetic ground state among collinear orders", "method": {"name": "r²SCAN", "program": "dft", "known_error": "On oxides and halides that come out as metals without a U in our tests, it told rightly whether a magnet has a net moment or is an antiferromagnet in 25 of 44, and gave moments to 32 of 38 that have no magnetic order. Its competing phases and elements may have used any of our builds. Put on one zero, their energies agreed within 0.13 meV per atom in nine of ten, but about one magnetic run in fifty ended in another state."}, "notes": ["The moments are spins alone, and a site's is that within a sphere whose radius is about 0.4 of its atom's shortest bond."], "caution": "Some of these results are doubtful; see the notes after them.", "values": {"magnetic_order": "ferromagnetic", "kind_of_order_is_decided_in_this_method": true, "net_moment_μB_per_formula_unit": 1.0, "magnetisation_T": 0.089, "site_moments_μB": {"O": 0.15}, "spin_polarisation_at_fermi_level_percent": -95, "list_of_orders": [{"order": "parallel spins", "energy_meV_per_magnetic_atom": 0}, {"order": "no moments", "energy_meV_per_magnetic_atom": 4.8}]}, "structure": {"cell": {"a": 5.435, "c": 15.306}, "sites": [["Li", "6c", 0, 0, 0.3413], ["Li", "18f", 0.0138, 0.3655, 0.8797], ["Sc", "3a", 0, 0, 0], ["O", "18f", 0.0089, 0.3195, 0.0816]], "relaxed_in": "r²SCAN", "starting_structure": "a calculated one from the Open Quantum Materials Database"}, "ground_state": {"method": "r²SCAN", "program": "dft", "energy_above_hull_meV_per_atom": 71}, "notes_on_the_results": {"notes": ["By their coarse meshes of k-points, the list's energies can be several meV off.", "The polarisation is averaged over about 0.1 eV, and is negative since it favours the minority spin.", "DFT often gives a metal weak moments that the real one lacks, so this one's may not be real.", "This is the lowest state found from 12 collinear starts. The list's distances and energies, per O, are from rougher runs with fewer k-points, on the structure relaxed from parallel spins. With the full k-points, and relaxed only where that promised a gain, the best other state lies 4.5 meV per O higher.", "The ground state's Fermi level lies about 0.4 eV below a gap of about 5.6 eV, with 1 hole between them for every 15 atoms. The majority spin has a gap of 6.03 eV, with the Fermi level within 0.05 eV of its lower edge. The crystal's carriers and moments are those of holes in its anions' p bands. A functional without exact exchange spreads such holes too far, and so can a hybrid on the same symmetric structure. A real crystal would probably trap them, on single anions or in bonds between two, and not be a magnetic metal."]}}